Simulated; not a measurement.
{"formula": "Rb2LaPuO6", "space_group": "Fm-3m", "property": "refractive index and optical absorption", "method": {"name": "r²SCAN by independent particles, moved to HSE06's gap, without excitons, local fields, phonons or spin–orbit coupling", "program": "dft", "known_error": "We have no test on magnets, and in our tests on 54 other crystals with direct gaps over 1.2 eV, it missed the refractive index measured below the gap by 3% on average."}, "notes": ["Spin–orbit coupling, which is left out, splits a partly filled f shell, and may change the gap and this spectrum markedly.", "The onsets share the error of HSE06's gap. We have no test on such magnets, and in our tests on four magnetic dioxides of actinides HSE06 missed the measured gap by 0.3 eV on average.", "The remaining notes are on the crystal's structure and ground state.", "A partly filled 5f shell has several states in r²SCAN, and a calculation can end in one that is up to 0.1 eV per atom above the lowest, with another gap and another ranking of the magnetic orders.", "r²SCAN puts the filled 5f levels of plutonium too high and the empty ones too low, so the real gap may be much wider than r²SCAN's, as it was by 1.5 to 2 eV in our tests of three dioxides.", "With spin–orbit coupling a gap in r²SCAN is usually too narrow, so it needn't be nearer the real one than the gap without.", "r²SCAN can choose the wrong magnetic order, or give one to a crystal that really has none."], "caution": "Some of these results are doubtful; see the notes after them.", "values": {"refractive_index_at_long_wavelengths": 2.11, "electronic_permittivity": 4.46, "refractive_index_at_589_nm": 2.22, "abbe_number": 12, "onset_of_direct_absorption_at_1_per_μm_eV": 3.38, "onset_above_band_gap_eV": 0.12, "onset_of_direct_absorption_at_10_per_μm_eV": 3.47, "direct_absorption_at_589_nm_per_μm": 0, "efficiency_of_an_ideal_solar_cell_0.5_μm_thick_by_direct_absorption_percent": 1.8}, "structure": {"cell": {"a": 8.812}, "sites": [["Rb", "8c", 0.25, 0.25, 0.25], ["La", "4a", 0, 0, 0], ["Pu", "4b", 0.5, 0.5, 0.5], ["O", "24e", 0.2722, 0, 0]], "relaxed_in": "r²SCAN", "starting_structure": "a calculated one from the Alexandria database"}, "ground_state": {"method": "r²SCAN", "program": "dft", "energy_above_hull_meV_per_atom": 0, "magnetic_order": "antiferromagnetic"}, "notes_on_the_results": {"notes": ["Every transition is moved up by 1.16 eV, which makes the least direct gap 3.27 eV, as in HSE06. That is also its band gap, to within 0.02 eV.", "The transition across r²SCAN's least direct gap is forbidden or nearly so: its Kane energy 2|p|²/m is under 0.01 eV. The first transition at that point whose mean Kane energy is 1 eV or more lies 2.41 eV higher.", "The polarisations' onsets lie close together: their spread, from where one reaches 1 per μm to where all do, is 0.02 eV.", "Up to 10 eV, the mean ε₂, smoothed by 0.1 eV, has 7 peaks, of which the lowest in energy and the most prominent are 5.5 at 3.8 eV, 3.3 at 4.6 eV, 8.3 at 6.0 eV and 4.5 at 8.5 eV.", "In a magnet one shift for all transitions is crude, and those within an ion's own shell, which colour many such crystals, are missing. With Pu, spin–orbit coupling could lower the edge by anything from almost nothing to about 1.2 eV, and no value from this spectrum is corrected for that. If p, d or f levels of Pu form a band edge, spin–orbit coupling mixes them, which can brighten a weak or forbidden transition, though not one that parity forbids. r²SCAN misplaces the f levels of La and Pu, so the transitions from or to them are unreliable.", "The order of its spins splits polarisations that the given structure makes alike, so the spread of the onsets is unsure, and the birefringence may owe something to that order.", "The remaining notes are on the crystal's structure and ground state.", "The ground state's moments on plutonium are the spins alone, without the orbital moments that spin–orbit coupling brings. The real moments on plutonium, and their order, may be quite different, or they may vanish."]}, "run_times": {"this_property": ["HSE06 single point with band energies, 2 runs (20 atoms, 25 k-points, bands at 4 k-points, spin-polarised): 4.7 to 5.0 min each on 16 vCPUs (Intel Xeon).", "PBEsol+U single point, 2 runs (20 atoms, 16 k-points, spin-polarised): 18 to 21 s each on 4 vCPUs (Intel Xeon).", "PBEsol+U search for the lowest filling of the orbitals (20 atoms, 16 k-points, spin-polarised, light settings): 70 s on 4 vCPUs (Intel Xeon).", "r²SCAN single point with independent-particle optics, 2 runs (20 atoms, 108 k-points, spin-polarised): 23 s (1 k-point for the optics, 79 empty bands) and 4.5 min (117 empty bands, k·p interpolation between the k-points) on 16 vCPUs (Intel Xeon).", "Together these used 4.0 vCPU-hours."]}}